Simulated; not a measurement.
{"formula": "VNiRuIr", "space_group": "Pmmm", "property": "plasma frequency and Fermi velocity", "method": {"name": "r²SCAN", "program": "The DFT code and BoltzTraP2 26.3.1", "known_error": "In our tests on 28 metals, its plasma frequencies missed the measured ones by 13% in the median and were mostly too high, most of all in the magnets Fe and FeSn, at 1.7 and 2.6 times the measured."}, "notes": ["BoltzTraP2 interpolated the bands from 595 irreducible k-points. The sums over the Fermi surface are at 300 K, without spin–orbit coupling. The plasma frequency is Drude's, unscreened. All electrons are taken to have one mean free path λ, which isn't calculated. Correlations that make electrons heavier are left out."], "values": {"plasma_frequency_eV": 5.37, "rms_fermi_velocity_1e5_m_per_s": 5.21, "resistivity_times_mean_free_path_1e-16_ohm_m2": 9.65, "lowest_plasma_frequency_eV": 4.72, "highest_plasma_frequency_eV": 5.94, "resistivity_times_mean_free_path_along_best_axis_1e-16_ohm_m2": 7.93, "resistivity_times_mean_free_path_along_worst_axis_1e-16_ohm_m2": 12.4}, "structure": {"cell": {"a": 3.544, "b": 3.754, "c": 3.826}, "sites": [["V", "1a", 0, 0, 0], ["Ni", "1g", 0, 0.5, 0.5], ["Ru", "1f", 0.5, 0.5, 0], ["Ir", "1d", 0.5, 0, 0.5]], "relaxed_in": "r²SCAN", "starting_structure": "a calculated one from the Alexandria database"}, "ground_state": {"method": "r²SCAN", "program": "dft", "energy_above_hull_meV_per_atom": 0, "magnetic_order": "none"}, "notes_on_the_results": {"notes": ["The plasma frequency is 5.94 eV along c, 5.37 along b and 4.72 along a, with a root mean square of 5.37. On their own k-mesh, these sums have 0.52 states per eV and atom at the Fermi level.", "The resistivity times λ is 7.93 × 10⁻¹⁶ Ω m² along c, 9.57 along b and 12.4 along a, with a harmonic mean of 9.65."]}, "run_times": {"this_property": ["r²SCAN single point with band energies, 3 runs (4 atoms, 864 k-points): from 8 s (bands at 245 k-points) to 11 s (bands at 320 k-points) on 4 vCPUs (AMD EPYC), summing to 30 s.", "BoltzTraP2, band interpolation and Boltzmann transport, 2 runs (4 atoms, 8 bands): 9 s (245 irreducible k-points) and 10 s (595 irreducible k-points) on 4 vCPUs (AMD EPYC).", "Together these used 3.3 vCPU-minutes."]}}